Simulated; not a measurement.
{"step": "CHCH(CH)O* → CHCH(C)O* + H*", "face": "Ir(211)", "about": "Part of a network of reactions for the thermal atomic layer deposition of Ir on itself. The slab was cut from the crystal at rev-vdW-DF2's lattice (a = 3.859 Å), and is 8.5 Å thick, with its lowest 50% of atoms held. It has (111) terraces three atoms wide, between (100) steps. In rev-vdW-DF2's tests of this slab with Cl, CO and an adatom, a finer k-mesh than the energies' moved an energy of adsorption by up to 0.008 eV (0.4%), a wider cell (where the site was the same) by 0.009 eV (0.5%), and more held layers by 0.02 eV (1.2%), where the percentages are of those energies' mean size.", "method": "Plane-wave PAW DFT in our DFT code. rev-vdW-DF2 made the structures and vibrations, from starts that learned potentials proposed, and r²SCAN+rVV10, optB88-vdW and RPBE are single points on those structures. optB88-vdW is close kin to rev-vdW-DF2, so their agreement shows little, and RPBE has no dispersion, so it binds large fragments too weakly. A star marks what is adsorbed. Each fragment is alone in its cell on a clean face, where a film that grows is crowded and rough. Energies are electronic, with no zero-point energy unless they say so. The slab is Ir72, with its lowest 36 atoms held, in a cell of 1.09 nm² by 25 Å, with a dipole correction. Its k-mesh is 2×2 shifted for structures and 3×3 shifted for energies, which are extrapolated from a Gaussian smearing of 0.2 eV. Each energy had a search for lower electronic states. rev-vdW-DF2's also tested for a magnet, and the other methods have spin only where it found one. Wavenumbers are with the slab held still, so by the reduced mass the stretch of a bond to one of its atoms is too low, by up to about half where that atom is much the lighter. Reactants and products are each at their lowest found, and apart, from runs that aren't among those timed here. Atoms count as bonded within 1.22 times the sum of their covalent radii plus 0.1 Å, and hollows of different stacking aren't told apart.", "search": "The learned potential PET-MAD began 18 scans and 40 guesses with the bonds half made, and refined the lowest, which it also tried at 24 other places. Another learned potential climbed from 32 copies of the lowest tops. DFT tried 1 of the lowest paths, and a lower one may exist. Moves between sites and conformers are taken to be faster than the step. One calculator jumped between all these structures, which is the likely cause of any warning on its trajectory's energy.", "known_errors": ["Against 15 barriers of small molecules on Ru, Rh, Ir and NiAl, derived from measurements (three are those of functionals that match molecular beams, one of them RPBE), the mean absolute error was 0.41 eV (46% of the mean size) in rev-vdW-DF2, 0.50 (55%) in r²SCAN+rVV10, 0.35 (39%) in optB88-vdW and 0.16 (18%) in RPBE. On average rev-vdW-DF2 put the 7 from the gas 0.56 eV (77%) too low, the 5 splittings on the surface 0.29 eV (31%) too low and the 3 recombinations 0.28 eV (22%) too high. In rev-vdW-DF2, 29 differences between them of over 0.2 eV (0.87 on average) were 58% off, and 86% had the right sign. So rev-vdW-DF2 missed our pass mark (0.2 eV and 25%, with differences under 50% off and 85% right in sign). RPBE met it. Trends between faces are barely tested. No measured case had a halogen, a precursor or a large ligand, or was on Mo or a silicide.", "A random 162 steps were searched again on PET-MAD alone, about three times as hard and from another seed. In rev-vdW-DF2 its top was over 0.1 eV lower (about 14% of a typical barrier) in 24, and that much higher in 11. Only 10 of the lower ones were converged saddles that lead to the products, and those were at most 0.5 eV lower.", "As a test of the program alone, VASP made r²SCAN+rVV10 single points on the same structures for 1099 steps of smaller fragments without spin. Its barriers differed from our DFT code's by a mean 0.004 eV (0.6% of their mean size), and by at most 0.03."], "outcome": "The top is a saddle that was converged on DFT's forces, with a negative curvature along its mode. DFT relaxations from its two sides gave the structures before and after it. Those could stop at 0.05 eV/Å, so either may be a shelf and no true minimum.", "top_above_the_reactants_eV": {"rev-vdW-DF2": 0.75, "r²SCAN+rVV10": 0.79, "optB88-vdW": 0.83, "RPBE": 0.73, "range": "0.10 eV, 13% of their mean size (0.08 eV without RPBE)"}, "reaction_energy_eV": {"rev-vdW-DF2": -0.04, "r²SCAN+rVV10": -0.14, "optB88-vdW": 0.06, "RPBE": -0.12, "range": "0.20 eV, of values near zero (0.20 eV without RPBE)", "signs": "differ"}, "rates": {"about": "By transition-state theory, at kT/h over the highest in free energy of the top and the two sides, with no tunnelling, diffusion or count of equivalent paths. Where two fragments meet, a constant is per site, and is to be multiplied by both coverages. The adsorbate's atoms vibrate harmonically on a rigid slab, with imaginary modes and those under 50 cm⁻¹ raised to that, which understates the entropy of what is loosely bound.", "°C": [200, 300, 400], "forward": {"rev-vdW-DF2_zero_point_change_to_the_top_eV": -0.16, "rev-vdW-DF2_prefactor_over_the_top_at_300_°C_per_s": "1.2e+13", "log10_rate_constant_per_s": {"rev-vdW-DF2": [6.7, 7.9, 8.7], "r²SCAN+rVV10": [6.3, 7.6, 8.4], "optB88-vdW": [5.9, 7.2, 8.1], "RPBE": [7.0, 8.1, 8.9], "range": [1.1, 0.9, 0.8], "range_without_RPBE": [0.8, 0.7, 0.6]}}, "backward": {"rev-vdW-DF2_zero_point_change_to_the_top_eV": -0.03, "rev-vdW-DF2_prefactor_over_the_top_at_300_°C_per_s": "7.6e+12", "log10_rate_constant_per_s": {"rev-vdW-DF2": [4.6, 6.1, 7.2], "r²SCAN+rVV10": [3.2, 5.0, 6.2], "optB88-vdW": [4.9, 6.3, 7.3], "RPBE": [4.1, 5.7, 6.8], "range": [1.7, 1.3, 1.1], "range_without_RPBE": [1.7, 1.3, 1.1]}}}, "in_rev-vdW-DF2": {"apart": {"CHCH(CH)O*": "C to 2 Ir (×2); O to 1 Ir", "CHCH(C)O*": "C to 3 Ir; C to 2 Ir; O to 1 Ir", "H*": "H to 2 Ir"}, "along_the_path": {"before": {"eV_against_the_top_on_the_structures_mesh": -0.43, "parting_C5–H6_Å": 1.11, "bonded": "C to 2 Ir (×2); O to 1 Ir"}, "top": {"eV_against_the_top_on_the_structures_mesh": 0.0, "parting_C5–H6_Å": 1.51, "bonded": "C to 2 Ir; C to 3 Ir; H to 1 Ir; O to 1 Ir"}, "after": {"eV_against_the_top_on_the_structures_mesh": -0.44, "parting_C5–H6_Å": 2.44, "bonded": "C to 2 Ir; C to 3 Ir; H to 1 Ir; O to 1 Ir"}}, "at_the_top": {"bonds_to_the_slab_Å": {"C1–Ir(s)": [2.09, 2.1], "C5–Ir(s)": [2.0, 2.02, 2.21], "H6–Ir(s)": [1.7], "O7–Ir(s)": [1.96]}, "own_bonds_Å": {"C1–H2": 1.1, "C1–C3": 1.57, "C3–H4": 1.11, "C3–C5": 1.55, "C3–O7": 1.41}, "bader_charge_e": -0.83, "bader_charges_e": {"C1": -0.25, "H2": 0.05, "C3": 0.56, "H4": 0.05, "C5": -0.34, "H6": 0.0, "O7": -0.9}, "work_function_eV": {"clean": 5.53, "with_it": 5.33}, "d_band_centre_of_the_bonded_atoms_when_clean_eV": -2.13, "largest_move_of_a_slab_atom_Å": 0.19, "wavenumbers_cm-1": "788i 193 294 330 456 490 510 528 554 610 702 784 875 906 927 1130 1194 1248 1810 2900 2960", "structure_Å": "C1 0.00 0.00 0.81; H2 -0.39 0.78 1.49; C3 1.35 -0.59 1.37; H4 1.59 -0.12 2.34; C5 2.43 -0.27 0.30; H6 3.73 -0.71 0.94; O7 1.26 -1.98 1.59; Ir(s) -0.06 0.59 -1.20; Ir(s) -1.50 -1.22 0.02; Ir(s) 2.03 -1.21 -1.44; Ir(s) 4.47 -0.35 -0.54; Ir(s) 2.41 1.49 -0.65; Ir(s) 0.61 -3.00 0.05"}}, "run_times": ["a search for a fragment's poses with the learned potential PET-MAD (79 atoms): 521 s on 16 vCPUs (AMD EPYC).", "a search for a step's saddles with the learned potential PET-MAD (79 atoms): 760 s on 16 vCPUs (AMD EPYC).", "rev-vdW-DF2 search for a saddle and its ends in our DFT code, with the learned potential PET-MAD choosing the steps (79 atoms): 402 s on 16 vCPUs (AMD EPYC).", "rev-vdW-DF2 relaxation of a slab in our DFT code (72 atoms): 37 s on 16 vCPUs (AMD EPYC).", "rev-vdW-DF2 single point on a slab in our DFT code, with a search for lower electronic states, 3 runs (72 to 79 atoms): 23 to 465 s each on 16 vCPUs (AMD EPYC, Intel Xeon).", "r²SCAN+rVV10 single point on a slab in our DFT code, with a search for lower electronic states, 2 runs (72 to 79 atoms): 120 to 208 s each on 16 vCPUs (AMD EPYC).", "optB88-vdW single point on a slab in our DFT code, with a search for lower electronic states, 2 runs (72 to 79 atoms): 48 to 58 s each on 16 vCPUs (AMD EPYC).", "RPBE single point on a slab in our DFT code, with a search for lower electronic states, 2 runs (72 to 79 atoms): 37 to 124 s each on 16 vCPUs (AMD EPYC, Intel Xeon).", "searches for saddles and their ends with a learned potential, and not DFT (79 atoms): 16 s on one shared H100.", "rev-vdW-DF2 force constants of an adsorbate by finite differences in our DFT code, 2 runs (79 atoms): 386 to 418 s each on 16 vCPUs (AMD EPYC)."]}